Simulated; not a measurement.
{"formula": "K2ThTeO6", "space_group": "Fm-3m", "property": "refractive index and optical absorption", "method": {"name": "r²SCAN by independent particles, moved to HSE06's gap, without excitons, local fields, phonons or spin–orbit coupling", "program": "dft", "known_error": "In our tests on 54 crystals with direct gaps over 1.2 eV, it missed the refractive index measured below the gap by 3% on average, while Abbe numbers were about a quarter too high, and absorption near the edge was often only half the measured."}, "notes": ["If p, d or f levels of Te form a band edge, spin–orbit coupling mixes them, which can brighten a weak or forbidden transition, though not one that parity forbids.", "The remaining notes are on the crystal's structure and ground state.", "The gap in r²SCAN is typically 20 to 30% too narrow, by our tests."], "values": {"refractive_index_at_long_wavelengths": 1.84, "electronic_permittivity": 3.37, "refractive_index_at_589_nm": 1.86, "abbe_number": 47, "onset_of_direct_absorption_at_1_per_μm_eV": 5.77, "onset_above_band_gap_eV": 0.71, "onset_of_direct_absorption_at_10_per_μm_eV": 5.99, "direct_absorption_at_589_nm_per_μm": 0, "efficiency_of_an_ideal_solar_cell_0.5_μm_thick_by_direct_absorption_percent": 0.0}, "structure": {"cell": {"a": 8.437}, "sites": [["K", "8c", 0.25, 0.25, 0.25], ["Th", "4a", 0, 0, 0], ["Te", "4b", 0.5, 0.5, 0.5], ["O", "24e", 0.2709, 0, 0]], "relaxed_in": "r²SCAN", "starting_structure": "a calculated one from the Alexandria database"}, "ground_state": {"method": "r²SCAN", "program": "dft", "energy_above_hull_meV_per_atom": 0, "magnetic_order": "none"}, "notes_on_the_results": {"notes": ["Every transition is moved up by 1.09 eV, which makes the least direct gap 5.09 eV, as in HSE06. The band gap in HSE06 is 5.06 eV, and without phonons nothing is absorbed between the two.", "The transition across r²SCAN's least direct gap, at X, is forbidden or nearly so: its Kane energy 2|p|²/m is under 0.01 eV. The first transition at that point whose mean Kane energy is 1 eV or more lies 1.01 eV higher.", "Direct absorption that is under 1 per μm, but can still matter in a thick piece, begins at the least direct gap of 5.09 eV.", "Up to 12 eV, the mean ε₂, smoothed by 0.1 eV, has peaks of 2.1 at 6.9 eV, 6.3 at 9.0 eV, 6.9 at 9.6 eV and 4.4 at 10.8 eV.", "The onsets share the error of HSE06's gap. In our tests on crystals other than halides to which it gave 4 to 6 eV, HSE06 missed 14 measured band gaps by 0.4 eV on average, nearly always too narrow, and 28 edges of absorption by as much, either way."]}, "run_times": {"this_property": ["HSE06 single point (10 atoms, 4×4×4 k-mesh): 7 s on 16 vCPUs (AMD EPYC).", "r²SCAN single point with independent-particle optics (10 atoms, 5×5×5 k-mesh, 85 bands, k·p interpolation between the k-points): 27 s on 4 vCPUs (Intel Xeon).", "r²SCAN single point with independent-particle optics (10 atoms, 5×5×5 k-mesh, 1 k-point for the optics, 31 empty bands): 8 s on 4 vCPUs (Intel Xeon).", "Together these used 4.2 vCPU-minutes."]}}